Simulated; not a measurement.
{"material": "amorphous SiO₂/largely crystalline HfO₂ with an oxide layer of Eu, at 3.6×10¹⁴ cations/cm²", "family": "thinner and thicker dipole layers between amorphous silica and largely crystalline hafnia", "design": {"dopant": "Eu", "codopant": null, "share": 50, "cations": 4}, "added_cations_1e14_per_cm2": {"Eu": 3.63}, "method": "Learned potentials made this structure. NEP89 quenched the two films, and PET-MAD relaxed them, and then, with every mass set to 25 u, melted the middle of the stack at 5000 K, held it at 3200 K for 4.5 ps, cooled it to 1400 K in 9 ps and then to 100 K, and relaxed it. r²SCAN in VASP at 420 eV (PAW, Γ point, dipole correction) then relaxed it for up to 12 steps, towards 0.12 eV/Å. Atoms tagged 0 stayed where the potentials put them, and those tagged 2 moved as one body. A threshold shift is the vacuum step of a blank, which is the same stack with a layer of HfO₂, less this stack's. The learned potential is poor for open 4f shells, so it melted Y in place of Eu, and only the DFT relaxation tells the two apart. There Eu is trivalent, with its 4f electrons held in the core, so their levels are left out of the gap. Our DFT code has no PAW file of Eu, Gd or Yb with 4f in the core, so VASP calculated these cells. The undoped ones are our DFT code's. The blank's layer has as many cations as this one. What HSE06 adds to the blank is taken from a blank with eight. No cell was tested for whether bonds still join the silica to the hafnia.", "check_against_measurements": "At this dose the method failed its check. With La, Al and Y, mean shifts from the blank were 0.165 V off, where predicting no shift gives 0.166, though the three came out in the measured order. From the stack with no layer, which wasn't the check's zero, they were 0.05 V off. The measured values were interpolated or scaled from other doses, and the other elements and quantities are unchecked at this one. No measured shift was compared for Eu.", "limits": "There is no silicon channel, gate metal or fixed charge, and the layer was put at the interface by hand. The potentials have no explicit long-range electrostatics. PET-MAD's energies favour large dipoles more than r²SCAN's do, so it probably exaggerates differences between layers. The slab's free faces can set its gap. The melt's height is fixed by an assumed volume for each oxide, which the added thickness mostly repeats.", "note": "This is one small glass. Its step scatters from glass to glass by 0.6 to 1.2 V, depending on the layer, so only the mean of many is a prediction. A state's shares are of its weight inside VASP's PAW spheres, and another division would give other shares.", "zero_of_the_shifts": "The blank only adds HfO₂ to HfO₂, which should shift nothing, yet its vacuum step lies 0.21 ± 0.05 V from that of the stack with no layer, for an unknown cause. So the zero of these shifts is unsure by about that much, and those from the blank were mostly more negative than the measured ones.", "threshold_shift_of_all_cells_V": {"mean": -0.26, "standard_error": 0.078, "cells": 127, "mean_from_the_stack_with_no_layer": -0.049}, "r2SCAN": {"vacuum_step_hafnia_less_silica_eV": -2.253, "slab_gap_eV": 3.461, "highest_filled_state_shares": {"O": 0.88, "Si": 0.01, "Hf": 0.0, "Eu": 0.11}, "lowest_empty_state_shares": {"O": 0.2, "Si": 0.0, "Hf": 0.8, "Eu": 0.0}, "threshold_shift_V": 0.263, "largest_force_left_eV_per_angstrom": 0.113, "dopants": {"Eu": {"effective_coordination_number": 4.45, "oxygen_bond_angstrom": 2.249, "share_of_its_oxygens_on_Si": 0.67, "share_of_its_oxygens_on_Hf": 0.53}}, "Si_O_Si_bridges": 39, "oxygens_on_one_Si": 18, "O_O_bonds": 0}, "structure_from_the_learned_potentials": {"cell_angstrom": [10.5, 10.5, 28.0], "elements": "O O O Si O O O Si Si Si O O O O Si O O O O O O O O O O Si Si O O O Si Si O Si O O Si O O O Si Si Si O Si O O Si O O O O O O O O Si O Si O O Si Si O Si O Si Si O Si O O O Hf O O Hf O O Hf O O O Hf O O Hf Hf Hf O O Hf Hf O O O Hf Hf O O O O O O O Hf O Hf Hf Hf O O O O O O O Hf O O Hf O O Hf O Hf O O O Hf Hf O Hf O O O O O O O O Hf Hf O O O O O Eu O Eu Eu O Eu", "tags": "1001110110101101100000101001101011100010000010100111001000101100001101112212211111121222211122112122221221111212122211112211211111112121122221211111111111", "positions_angstrom": [[8.568, 6.623, 11.443], [8.244, 7.063, 5.155], [1.873, 1.411, 6.974], [6.909, 8.215, 14.0], [4.861, 9.598, 11.191], [2.294, 6.082, 10.109], [1.326, 9.439, 7.243], [7.174, 6.055, 10.924], [10.371, 2.934, 9.497], [7.905, 9.722, 8.45], [9.079, 1.479, 13.004], [9.821, 8.393, 6.433], [5.939, 7.163, 10.938], [0.849, 7.084, 13.521], [4.308, 3.884, 6.363], [7.12, 8.804, 12.437], [6.049, 6.83, 14.321], [9.495, 9.501, 8.78], [7.973, 9.884, 5.24], [5.726, 4.216, 5.64], [7.394, 2.097, 5.507], [3.8, 10.243, 7.468], [1.341, 3.595, 9.494], [7.485, 3.846, 7.557], [7.308, 5.749, 9.331], [7.238, 3.66, 5.944], [0.405, 1.994, 6.724], [3.62, 3.951, 10.603], [2.784, 8.621, 14.699], [1.698, 5.361, 7.71], [3.658, 1.832, 13.223], [2.68, 9.256, 8.091], [5.921, 3.009, 9.807], [3.247, 9.834, 11.245], [10.38, 1.988, 10.79], [7.784, 0.582, 7.57], [1.443, 4.853, 6.18], [3.001, 4.612, 5.669], [4.424, 7.683, 17.142], [8.394, 4.509, 5.165], [8.338, 4.94, 8.414], [3.43, 1.327, 7.364], [1.965, 6.646, 8.649], [0.536, 7.417, 8.706], [6.228, 8.761, 11.032], [4.382, 4.26, 7.967], [9.252, 4.116, 9.509], [0.031, 8.687, 7.836], [7.431, 8.528, 7.412], [2.609, 9.688, 9.723], [2.094, 4.28, 16.865], [0.122, 5.053, 15.262], [0.649, 3.451, 6.087], [0.347, 5.81, 5.376], [7.019, 9.353, 9.758], [4.195, 2.248, 6.276], [9.213, 5.822, 5.691], [9.158, 5.789, 7.318], [9.924, 1.29, 14.391], [9.852, 1.128, 5.843], [5.144, 2.443, 12.871], [2.086, 4.529, 10.565], [8.248, 0.815, 6.016], [3.086, 7.684, 8.031], [8.273, 8.459, 5.996], [10.147, 2.132, 8.119], [2.387, 7.68, 13.458], [4.466, 3.302, 9.302], [3.798, 1.894, 8.836], [9.417, 0.857, 11.473], [2.624, 8.572, 12.106], [6.666, 4.823, 11.896], [9.32, 1.128, 20.569], [5.396, 9.964, 21.27], [6.885, 2.673, 18.418], [4.122, 2.822, 22.468], [5.595, 6.285, 20.957], [1.838, 9.809, 19.066], [9.658, 7.979, 20.151], [2.769, 4.65, 18.673], [9.747, 5.576, 17.905], [4.55, 5.202, 17.962], [8.693, 10.107, 18.568], [3.016, 7.847, 22.214], [0.404, 10.498, 14.356], [1.228, 4.498, 20.774], [5.489, 2.751, 20.927], [7.95, 1.085, 22.105], [0.558, 6.494, 20.757], [8.01, 1.012, 10.739], [6.962, 4.916, 17.127], [0.465, 3.273, 16.529], [2.776, 4.5, 22.077], [3.577, 9.802, 22.662], [9.146, 3.996, 20.317], [7.199, 7.08, 19.84], [0.157, 2.696, 21.034], [2.472, 1.193, 18.483], [6.195, 8.233, 21.759], [7.044, 6.072, 22.455], [3.982, 4.405, 20.432], [6.51, 4.47, 20.55], [6.562, 10.173, 17.168], [8.91, 9.606, 22.068], [1.321, 8.442, 21.304], [1.475, 4.785, 13.784], [1.352, 1.318, 16.814], [5.701, 6.367, 16.371], [8.343, 4.365, 18.47], [8.171, 7.706, 21.629], [3.48, 10.19, 17.14], [9.318, 2.754, 22.587], [6.034, 9.385, 14.668], [1.645, 2.83, 22.639], [1.746, 6.256, 22.518], [1.3, 0.839, 21.099], [9.309, 2.845, 17.617], [7.201, 8.742, 18.434], [1.159, 4.591, 11.888], [3.961, 2.568, 18.22], [10.407, 9.935, 20.506], [4.049, 7.875, 20.556], [6.057, 1.828, 16.044], [7.91, 1.17, 17.36], [6.333, 0.142, 22.845], [5.442, 3.428, 17.116], [7.4, 7.471, 16.939], [5.375, 9.294, 19.234], [3.097, 6.15, 13.528], [3.433, 8.468, 18.629], [5.059, 0.099, 15.816], [3.091, 0.802, 12.019], [8.082, 4.398, 21.952], [0.607, 8.512, 16.564], [6.613, 1.023, 20.541], [2.142, 6.568, 19.173], [0.341, 2.651, 14.602], [6.843, 2.837, 22.435], [9.474, 6.131, 21.965], [3.999, 1.025, 20.591], [4.201, 6.113, 22.476], [1.656, 9.899, 15.776], [2.875, 1.221, 22.238], [1.35, 2.725, 19.112], [3.652, 0.944, 14.593], [5.068, 4.594, 15.427], [8.906, 1.131, 15.649], [10.08, 9.931, 11.6], [4.907, 4.809, 13.315], [2.917, 3.311, 13.543], [6.883, 2.586, 11.55], [9.619, 8.094, 12.476], [8.472, 7.948, 14.408], [9.714, 6.94, 16.149]]}, "structure_after_r2SCAN": {"cell_angstrom": [10.5, 10.5, 28.0], "elements": "O O O Si O O O Si Si Si O O O O Si O O O O O O O O O O Si Si O O O Si Si O Si O O Si O O O Si Si Si O Si O O Si O O O O O O O O Si O Si O O Si Si O Si O Si Si O Si O O O Hf O O Hf O O Hf O O O Hf O O Hf Hf Hf O O Hf Hf O O O Hf Hf O O O O O O O Hf O Hf Hf Hf O O O O O O O Hf O O Hf O O Hf O Hf O O O Hf Hf O Hf O O O O O O O O Hf Hf O O O O O Eu O Eu Eu O Eu", "tags": "1001110110101101100000101001101011100010000010100111001000101100001101112212211111121222211122112122221221111212122211112211211111112121122221211111111111", "positions_angstrom": [[8.735, 6.706, 11.299], [8.244, 7.063, 5.155], [1.873, 1.411, 6.974], [7.301, 8.499, 13.773], [4.818, 9.484, 11.218], [2.314, 6.118, 10.117], [1.326, 9.439, 7.243], [7.325, 6.11, 10.88], [10.42, 2.98, 9.464], [7.905, 9.722, 8.45], [9.334, 1.475, 12.959], [9.821, 8.393, 6.433], [6.043, 7.156, 10.998], [1.063, 7.115, 13.729], [4.308, 3.884, 6.363], [7.305, 8.987, 12.201], [6.434, 7.146, 14.126], [9.495, 9.501, 8.78], [7.973, 9.884, 5.24], [5.726, 4.216, 5.64], [7.394, 2.097, 5.507], [3.8, 10.243, 7.468], [1.373, 3.677, 9.468], [7.485, 3.846, 7.557], [7.327, 5.809, 9.284], [7.238, 3.66, 5.944], [0.405, 1.994, 6.724], [3.674, 3.982, 10.594], [3.171, 8.682, 14.57], [1.698, 5.361, 7.71], [3.801, 1.826, 13.094], [2.68, 9.256, 8.091], [5.958, 2.999, 9.782], [3.224, 9.81, 11.22], [10.512, 2.095, 10.786], [7.784, 0.582, 7.57], [1.443, 4.853, 6.18], [3.001, 4.612, 5.669], [5.078, 8.007, 16.99], [8.394, 4.509, 5.165], [8.338, 4.94, 8.414], [3.43, 1.327, 7.364], [1.965, 6.646, 8.649], [0.536, 7.417, 8.706], [6.246, 8.78, 10.98], [4.382, 4.26, 7.967], [9.248, 4.116, 9.511], [0.031, 8.687, 7.836], [7.431, 8.528, 7.412], [2.591, 9.688, 9.709], [2.393, 4.557, 16.594], [0.278, 5.062, 15.23], [0.649, 3.451, 6.087], [0.347, 5.81, 5.376], [6.89, 9.415, 9.659], [4.195, 2.248, 6.276], [9.213, 5.822, 5.691], [9.158, 5.789, 7.318], [10.274, 1.419, 14.292], [9.852, 1.128, 5.843], [5.304, 2.362, 12.72], [2.134, 4.56, 10.57], [8.248, 0.815, 6.016], [3.086, 7.684, 8.031], [8.273, 8.459, 5.996], [10.147, 2.132, 8.119], [2.596, 7.684, 13.464], [4.496, 3.293, 9.288], [3.798, 1.894, 8.836], [9.66, 0.86, 11.417], [2.51, 8.558, 12.063], [6.928, 4.82, 11.803], [9.919, 1.424, 20.259], [5.996, 10.26, 20.96], [7.143, 2.977, 18.281], [4.722, 3.118, 22.157], [6.195, 6.581, 20.647], [2.279, 10.085, 18.815], [10.266, 8.28, 19.887], [3.235, 4.902, 18.346], [10.119, 5.93, 17.827], [4.933, 5.484, 17.578], [9.046, 10.342, 18.349], [3.615, 8.143, 21.904], [0.797, 10.669, 14.238], [1.827, 4.794, 20.464], [6.089, 3.047, 20.617], [8.549, 1.381, 21.795], [1.158, 6.79, 20.447], [8.26, 0.9, 10.656], [7.386, 5.153, 16.849], [0.801, 3.388, 16.476], [3.375, 4.796, 21.767], [4.176, 10.098, 22.352], [9.719, 4.255, 20.034], [7.757, 7.35, 19.513], [0.757, 2.992, 20.724], [2.922, 1.448, 18.24], [6.795, 8.529, 21.449], [7.644, 6.368, 22.144], [4.582, 4.701, 20.122], [7.11, 4.766, 20.24], [6.981, 10.47, 16.909], [9.509, 9.902, 21.758], [1.921, 8.738, 20.994], [1.657, 4.745, 13.813], [1.783, 1.506, 16.614], [6.163, 6.605, 16.064], [8.704, 4.741, 18.302], [8.77, 8.002, 21.319], [3.954, 10.449, 16.972], [9.918, 3.05, 22.277], [6.493, 9.728, 14.444], [2.244, 3.126, 22.329], [2.346, 6.552, 22.208], [1.899, 1.135, 20.789], [9.595, 3.15, 17.496], [7.595, 8.978, 18.08], [1.254, 4.649, 11.924], [4.282, 2.913, 17.881], [11.007, 10.231, 20.196], [4.649, 8.171, 20.246], [6.443, 2.114, 15.793], [8.28, 1.452, 17.282], [6.933, 0.438, 22.535], [5.848, 3.707, 16.842], [7.857, 7.708, 16.604], [5.883, 9.631, 18.971], [3.276, 6.171, 13.414], [3.946, 8.758, 18.373], [5.504, 0.381, 15.598], [3.136, 0.794, 11.963], [8.681, 4.694, 21.642], [1.116, 8.766, 16.434], [7.212, 1.319, 20.23], [2.704, 6.862, 18.888], [0.678, 2.799, 14.474], [7.443, 3.133, 22.125], [10.074, 6.427, 21.655], [4.599, 1.321, 20.281], [4.8, 6.409, 22.166], [2.136, 10.124, 15.563], [3.475, 1.517, 21.928], [1.708, 2.991, 18.748], [3.846, 0.965, 14.491], [5.498, 4.816, 15.14], [9.343, 1.343, 15.623], [10.473, 10.017, 11.484], [5.051, 4.816, 13.036], [3.12, 3.318, 13.415], [7.122, 2.541, 11.447], [10.114, 8.056, 12.189], [8.883, 8.248, 14.09], [10.168, 7.201, 15.887]]}, "run_times": ["melt and quench of 2 cells with the learned potential PET-MAD, 64 runs (154 atoms): 1,886 to 5,614 s each on 4 vCPUs (AMD EPYC, Intel Xeon).", "r²SCAN relaxation in VASP, 127 runs (154 atoms): 874 to 3,984 s each on 16 vCPUs (AMD EPYC, Intel Xeon).", "HSE06 single point in VASP, 4 runs (154 atoms): 1,485 to 1,872 s each on 16 vCPUs (AMD EPYC, Intel Xeon)."]}